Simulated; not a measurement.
{"formula": "Tm2Si2O7", "space_group": "C2/m", "property": "lattice thermal conductivity", "of": {"temperature_K": 300}, "method": {"name": "the phonons' Boltzmann equation with three-phonon, four-phonon and isotope scattering, and wave-like tunnelling between branches, on forces from r²SCAN", "program": "Our DFT code, phono3py 4.13 and FourPhonon 1.3, with our own scripts for the force constants", "known_error": "In our test of r²SCAN near 300 K on 44 crystals that are bonded in three dimensions, it lay typically 13% above single crystals' measured values and 50% above polycrystals', and one in ten was off by a factor of 2."}, "notes": ["The conductivity is a mean over directions, for the perfect lattice as it is at 0 K, whether or not that survives to this temperature.", "The force constants were fitted to the forces in 128 randomly displaced supercells, with Born charges found by perturbation theory in our DFT code with r²SCAN.", "The strongest bonds set the cubic forces' share, which says little of a loosely held atom.", "The carriers' medians are weighted by the heat that each mode carries, and that of the free path needn't be the product of the other two. These medians follow whichever modes still carry the heat, so more scattering can raise them.", "Branches are counted from the lowest at each wavevector.", "The phonons' mesh has 770 wavevectors, and a listed mode's share of the heat is that of all its equivalent wavevectors together. The modes nearest Γ also stand for the longer waves that the mesh misses, so their shares, and those of the lowest frequencies, depend on the mesh.", "Tunnelling between branches is in the conductivity, and is left out of the shares of the heat and of the medians.", "The 4f levels of Tm, which scatter phonons and hold heat in a real crystal, are left out.", "An element's sites are numbered in the order in which the structure lists them.", "Wavevectors q are in the reciprocal axes of the conventional cell. After ≡ comes the shortest equivalent one.", "Our tests of these vibrations against measurement had no crystal with a partly filled 4f shell in the core.", "The remaining notes are on the crystal's structure and ground state.", "Tm is calculated as trivalent, with its 4f electrons held in the core, so their moment and levels are left out. Its PAW file is pslibrary's, regenerated with an added f projector that was set by agreement with VASP.", "Tm's empty 4f level may really lie below the conduction band, and narrow the gap.", "The gap in r²SCAN is usually too narrow, unless a real 4f level lies inside it."], "values": {"conductivity_W_per_m_K": 9.0, "conductivity_by_axis_W_per_m_K": {"a": 11, "b": 6.8, "c": 9.1}, "principal_conductivities_W_per_m_K": [6.8, 9.0, 11], "isotopically_pure_conductivity_W_per_m_K": 9.1, "conductivity_in_100_nm_grains_W_per_m_K": 5.3, "conductivity_by_axis_within_one_100_nm_grain_W_per_m_K": {"a": 6.9, "b": 3.7, "c": 5.2}, "frequency_below_which_heat_is_carried_in_100_nm_grains_cm-1": {"50%": 82, "90%": 331}, "percent_of_heat_by_the_lowest_three_branches_in_100_nm_grains": 63, "lattice_thermal_diffusivity_mm2_per_s": 4.0, "isochoric_heat_capacity_MJ_per_m3_K": 2.26, "heat_carriers": {"median_free_path_nm": 63, "median_speed_km_per_s": 3.1, "median_lifetime_ps": 16, "percent_of_heat_capacity_that_carries_half_the_heat": 0.77}, "frequency_below_which_heat_is_carried_cm-1": {"50%": 60, "90%": 170}, "percent_of_heat_by_frequency_cm-1": {"0 to 50": 40, "50 to 100": 36, "100 to 150": 11, "150 to 200": 4, "200 to 250": 1, "250 to 300": 1, "300 to 350": 1, "350 to 400": 1, "over 400": 4}, "percent_of_heat_by_branch": {"1": 30, "2": 29, "3": 18, "4": 8, "5": 3, "6": 1, "7 to 33": 12}, "modes_that_carry_the_most_heat": [{"branch": 3, "at": "q = (0, 0, 1/11)", "equivalent_wavevectors": 2, "frequency_cm-1": 39, "speed_km_per_s": 6.0, "lifetime_ps": 81, "percent_of_heat": 4.1}, {"branch": 1, "at": "q = (0, 1/5, 1/11)", "equivalent_wavevectors": 4, "frequency_cm-1": 26, "speed_km_per_s": 2.9, "lifetime_ps": 160, "percent_of_heat": 3.6}, {"branch": 1, "at": "q = (1/7, 0, 0)", "equivalent_wavevectors": 2, "frequency_cm-1": 25, "speed_km_per_s": 3.7, "lifetime_ps": 120, "percent_of_heat": 2.5}, {"branch": 2, "at": "q = (1/7, 0, −1/11)", "equivalent_wavevectors": 2, "frequency_cm-1": 27, "speed_km_per_s": 3.1, "lifetime_ps": 170, "percent_of_heat": 2.5}, {"branch": 2, "at": "q = (0, 1/5, 1/11)", "equivalent_wavevectors": 4, "frequency_cm-1": 33, "speed_km_per_s": 4.0, "lifetime_ps": 49, "percent_of_heat": 2.2}, {"branch": 1, "at": "q = (1/7, 1/5, −1/11)", "equivalent_wavevectors": 4, "frequency_cm-1": 40, "speed_km_per_s": 4.0, "lifetime_ps": 46, "percent_of_heat": 2.0}, {"branch": 3, "at": "q = (1/7, 0, 0)", "equivalent_wavevectors": 2, "frequency_cm-1": 51, "speed_km_per_s": 7.0, "lifetime_ps": 25, "percent_of_heat": 2.0}, {"branch": 1, "at": "q = (1/7, 1/5, 0)", "equivalent_wavevectors": 4, "frequency_cm-1": 29, "speed_km_per_s": 3.1, "lifetime_ps": 67, "percent_of_heat": 1.8}], "heat_capacity_weighted_anharmonic_linewidth_percent_of_frequency": 1.7, "cubic_forces_at_classical_thermal_displacements_percent_of_harmonic": 13, "four_phonon_percent_of_heat_carrying_phonons_scattering": 11, "tunnelling_percent_of_conductivity": 3}, "structure": {"cell": {"a": 6.773, "b": 8.844, "c": 4.718, "beta": 102.02}, "sites": [["Tm", "4g", 0, 0.3073, 0], ["Si", "4i", 0.2201, 0, 0.4117], ["O", "2c", 0, 0, 0.5], ["O", "4i", 0.384, 0, 0.7162], ["O", "8j", 0.2366, 0.1513, 0.2199]], "relaxed_in": "r²SCAN", "starting_structure": "a measured one from the Crystallography Open Database"}, "ground_state": {"method": "r²SCAN", "program": "our DFT code", "energy_above_hull_meV_per_atom": 0, "magnetic_order_without_4f_moments": "none"}, "notes_on_the_results": {"notes": ["The direction of the lowest principal value lies along b.", "The conductivity would be 14% higher without four-phonon scattering, and unchanged in the relaxation-time approximation.", "Our own correction for the longest sound waves, which phono3py's mesh samples poorly, gives 15% of the conductivity.", "The grains' walls are taken to scatter every phonon. The conductivity in grains includes 0.23 W/(m K) of tunnelling, which was calculated again with the walls' scattering added to the modes' widths. The values by axis within one grain include tunnelling.", "By the fitted force constants, the lowest optical mode at Γ is 92 cm⁻¹, moving the atoms mostly along c, with 96% of its kinetic energy on Tm; and the lowest mode of the waves that double the cell, at q = (1, 0, 1/2) ≡ (0, 1, 1/2), is 58 cm⁻¹, with 78% of its kinetic energy on Tm and 22% on O (13% on O3). A mode can be low because its atoms are heavy, so these shares needn't show which atom is held most loosely.", "A separate calculation of its harmonic spectrum, by frozen waves, found no imaginary mode at its own wavevectors."]}, "run_times": {"this_property": ["Drawing of randomly displaced supercells: 2 s on 4 vCPUs (AMD EPYC).", "Our DFT code, r²SCAN single point, 48 runs: from 7 s (55 atoms, 2×2×2 k-mesh) to 16 s (55 atoms, 12 k-points) on 16 vCPUs, summing to 7.6 min.", "Our DFT code, r²SCAN single point, 84 runs: from 10 s (44 atoms, 4 k-points) to 24 s (44 atoms, 2×2×2 k-mesh) on 4 vCPUs (AMD EPYC), summing to 23 min.", "Our DFT code, r²SCAN DFPT permittivity and Born charges with their ground state (11 atoms, 75 k-points): 39 s on 16 vCPUs (AMD EPYC).", "phono3py and FourPhonon, phonon Boltzmann transport with three-phonon scattering and randomly sampled four-phonon processes, after a fit of force constants to given forces (11 atoms, 770 three-phonon q-points): 6.4 min on 16 vCPUs (Intel Xeon).", "Together these used 5.5 vCPU-hours."]}}